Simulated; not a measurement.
{"formula": "AgAu3Zn8", "space_group": "Fmmm", "property": "Bader charges", "method": {"name": "r²SCAN, with Bader's analysis of the density", "program": "our DFT code", "known_error": "In our tests on over 100 crystals, our DFT code's and VASP's mean charges of an element differed by 0.01 e in the median, and by about 0.3 e at most, in perchlorates, where our DFT code's match a calculation with all the electrons."}, "notes": ["Sites are numbered by element in the order of the structure's list, and are given only where an element's atoms differ by 0.05 e or more.", "A Bader charge is not an oxidation state: in a salt it's usually smaller, and in an alloy it also counts how the atoms share the space.", "Our own script averages the atoms' charges, and gives any maximum of the density on a bond between two like atoms of a non-metal or metalloid to those atoms.", "Electrons between the atoms, as in an electride, count as an atom's unless the density has a maximum there.", "The values leave out spin–orbit coupling."], "values": {"mean_charges_e": {"Ag": -0.39, "Au": -0.84, "Zn": 0.36}, "charges_of_unlike_sites_e": {"Au1": -0.88, "Au2": -0.82}, "mean_basin_volumes_Å3": {"Ag": 19.2, "Au": 22.3, "Zn": 14.1}}, "structure": {"cell": {"a": 6.279, "b": 8.806, "c": 14.405}, "sites": [["Ag", "4a", 0, 0, 0], ["Au", "4b", 0, 0, 0.5], ["Au", "8f", 0.25, 0.25, 0.25], ["Zn", "16m", 0, 0.2486, 0.4009], ["Zn", "16n", 0.2462, 0, 0.1516]], "relaxed_in": "r²SCAN", "starting_structure": "a calculated one from the Alexandria database"}, "ground_state": {"method": "r²SCAN", "program": "our DFT code", "energy_above_hull_meV_per_atom": 52, "magnetic_order": "none"}, "notes_on_the_results": {"notes": ["The remaining notes are on the crystal's structure and ground state.", "The crystal's relaxation began in space group Fmm2 with 12 atoms in the primitive cell, and ended within 0.03 Å of the higher symmetry of space group Fmmm."]}, "run_times": {"this_property": ["Our DFT code, r²SCAN single point with Bader charges (12 atoms, 504 k-points): 40 s on 16 vCPUs (Intel Xeon)."]}}